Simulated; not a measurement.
{"formula": "Cu2Ru3O8", "space_group": "C2/m", "property": "Bader charges", "method": {"name": "r²SCAN+U (U = 3 eV on Cu), with Bader's analysis of the density", "program": "our DFT code", "known_error": "In our tests on over 100 crystals, our DFT code's and VASP's mean charges of an element differed by 0.01 e in the median, and by about 0.3 e at most, in perchlorates, where our DFT code's match a calculation with all the electrons."}, "notes": ["Sites are numbered by element in the order of the structure's list, and are given only where an element's atoms differ by 0.05 e or more.", "A Bader charge is not an oxidation state: in a salt it's usually smaller, and in an alloy it also counts how the atoms share the space.", "Our own script averages the atoms' charges, and gives any maximum of the density on a bond between two like atoms of a non-metal or metalloid to those atoms.", "The remaining notes are on the crystal's structure and ground state.", "r²SCAN+U can choose the wrong magnetic order, or give one to a crystal that really has none.", "Where Cu is beyond divalent, the gap and the moments can be false: r²SCAN with a U gave both to LaCuO₃, whose films are paramagnetic metals (Wang et al., arXiv:2504.07369, 2025)."], "caution": "The crystal's structure or ground state is in some doubt; see the notes after the results.", "structure": {"cell": {"a": 9.902, "b": 5.577, "c": 5.271, "beta": 101.85}, "sites": [["Cu", "4i", 0.2785, 0, 0.9336], ["Ru", "2a", 0, 0, 0], ["Ru", "4h", 0, 0.2805, 0.5], ["O", "4i", 0.096, 0, 0.3721], ["O", "4i", 0.376, 0, 0.6178], ["O", "8j", 0.1177, 0.241, 0.8612]], "relaxed_in": "r²SCAN+U (U = 3 eV on Cu)", "starting_structure": "a calculated one from the Open Quantum Materials Database"}, "values": {"mean_charges_e": {"Cu": 1.18, "Ru": 1.8, "O": -0.97}, "charges_of_unlike_sites_e": {"O1": -0.96, "O2": -0.88, "O3": -1.02}, "mean_basin_volumes_Å3": {"Cu": 10.1, "Ru": 10.5, "O": 11.3}}, "ground_state": {"method": "r²SCAN+U", "program": "our DFT code", "energy_above_hull_meV_per_atom": 117, "magnetic_order": "antiferromagnetic"}, "notes_on_the_results": {"notes": ["The remaining notes are on the crystal's structure and ground state.", "In its magnetic order, a distortion strains the crystal by up to 1.5% and shifts atoms by up to 0.03 Å, which is averaged out in the structure that is given.", "The crystal has moments on Ru, which has no U, and in our tests on such compounds so narrow a gap in r²SCAN+U was typically a seventh of HSE06's.", "The ground state leaves out spin–orbit coupling, which is strong on Ru, and can change or remove the moments, and with them the order and any gap."]}, "run_times": {"this_property": ["Our DFT code, r²SCAN+U single point with Bader charges (26 atoms, 384 k-points, spin-polarised): 4.0 min on 16 vCPUs (AMD EPYC)."]}}